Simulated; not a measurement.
{"what": "The least recoil energy that knocks I off a surface, as in sputtering and in the ion step of plasma atomic layer etching", "surface": "Si(100)-(2×1), with one H on each dimer atom, then modified (H replaced by I: 1 in the cell, or 0.8 per nm²)", "kick": "It's given to the I atom, along the outward normal.", "series": "Other records change the material, its ending, the modifier, its coverage, the kicked atoms or the angle.", "method": "Born–Oppenheimer molecular dynamics in plane-wave PAW DFT, with r²SCAN in VASP, a cutoff of 400 eV and no dipole correction. It has a shifted 2×2 mesh, Gaussian smearing of 0.08 eV, whose free energy it follows, and the PAW files H, I and Si.", "search": "The kicked atoms are given one common velocity, and the rest start still, at 0 K. Velocity Verlet moves them on VASP's forces, with no thermostat and a time step that keeps each move under about 0.1 Å. As bonds stretch, the electrons are solved again from spin-polarised starts, and a lower state is taken. A trial near the threshold then goes back to about where that state became the lower. The energy that it still gains is added to the outward motion of the kicked atoms and their ligands. A trial ends once the leading atom has turned back, or has come clear, with whatever it carries, by 2.5 Å more than the covalent radii's sum and at least 4 Å, or by 0.8 Å less once it's over the whole slab and pulled by under 0.2 eV/Å. One that does neither in 1.6 ps or 700 steps, or that nears the slab's next image, counts as not leaving. One that is clear counts as leaving if it has energy to spare. That is its kinetic energy along the normal, less the binding that remains and the numerical drift of the total energy, of which a hot molecule, or one with atoms that weren't kicked, is charged only its rise's share. The binding comes from the slab and the fragment calculated apart, each neutral and as it stands. Kicks are tried until one that takes it off and one that doesn't lie within 6%. That assumes that a stronger kick never does less, which can fail where the atom runs into others or can take them with it. Where that seemed likely, a weaker kick was tried too.", "limits": "This is one site and one direction, and counts only the first flight. What leaves is taken to be neutral, and the electrons stay in their lowest state that was found. Their total spin is free to change, which a real flight may be too quick for, and would then cost more. There are no vibrations, which would spread the threshold, and no spin–orbit coupling, which would lower it for a heavy open-shell atom. It isn't the ion energy at which sputtering begins, since an ion passes on only part of its energy, and that has to be turned outwards.", "check_against_measurements": "Three thresholds in r²SCAN were checked against electron-beam damage. A threshold's largest part is the energy to free an atom, which was checked by 24 elements' cohesive energies, without zero-point or spin–orbit terms. In r²SCAN those are a mean of 0.36 eV (6%) off, and the differences between elements 0.51 eV (25%), of which 94% have the right sign. The three thresholds meet the marks that were set beforehand, but those differences miss theirs, of 20%, so a comparison between elemental solids is rough. Its bonds to other elements weren't checked.", "slab": "H₂₃ISi₅₆, over 118 Å². The slab was cut from the bulk crystal, with 7 atomic layers and an H-capped back. The lowest 2 layers and their H are held. Of the surface before its modification: This is the flat monohydride, whereas a wafer that was last cleaned in HF is rougher and richer in H. The modified layer is the lowest, in r²SCAN+rVV10 in our DFT code, of those that learned potentials proposed after 4,610 trial structures. A plasma leaves a layer that is less ordered, and often thicker. Its lattice is r²SCAN+rVV10's, from our DFT code. Its free atoms were relaxed in r²SCAN in VASP, to a largest force of 0.04 eV/Å.", "threshold_in_r²SCAN": {"eV": 4.14, "between_eV": [4.105, 4.331], "found": "where the spare energy vanishes, by interpolation", "the_I_leaves_just_above_it_as": "I", "ratio_to_the_frozen_removal_energy": 1.35}, "the_kicked_atoms": {"about": "In r²SCAN, before the kick. Bonds are judged by distance, up to 1.25 times the covalent radii's sum, but none is counted between a compound's cations, and only one for an H on a non-metal. Bader's charges scatter by about 0.1 e between like atoms, and divide a bond between the host's own atoms unreliably.", "kicked_mass_Da": 126.9, "depth_of_the_I_under_the_highest_atom_Å": 0.0, "bonds_to_the_rest_Å": {"I–Si": [2.48]}, "Bader_charges_e": {"the_kicked_I": -0.53, "mean_of_the_atoms_that_hold_it": {"Si": 0.34}}, "the_slab's_gap_on_these_k_points_eV": 1.7}, "frozen_removal_energy": {"about": "The energy to take the kicked atoms far away with every atom frozen, theirs and the slab's, as single points on the r²SCAN structure. The slab and the free atoms are each neutral, and each the lowest that a few starting spins led to. The other methods start from r²SCAN's electronic states, and only rVV10 has long-range dispersion. Nothing relaxes, so it's more than a desorption energy.", "eV": {"r²SCAN": 3.07, "r²SCAN+rVV10": 3.22, "PBEsol": 3.3, "RPBE": 2.79, "HSE06": 3.07}, "the_methods": "agree that it costs energy", "spread_eV": 0.51, "spread_%_of_r²SCAN's": 16.7, "moments_in_r²SCAN_μB": {"free I": 1, "the slab that is left": 1.0}}, "trials_in_r²SCAN": [{"kick_eV": 4.105, "outcome": "I comes clear, but would fall back", "after_fs": 188, "steps_calculated": 86, "highest_rise_Å": 2.69, "kinetic_energy_along_the_normal_eV": 0.37, "binding_that_remains_eV": 0.39, "spare_eV": -0.04, "gained_by_changes_of_spin_state_eV": 0.02, "drift_of_the_total_energy_%_of_the_kick": 0.4}, {"kick_eV": 4.331, "outcome": "I leaves", "after_fs": 175, "steps_calculated": 80, "highest_rise_Å": 2.76, "kinetic_energy_along_the_normal_eV": 0.6, "binding_that_remains_eV": 0.36, "spare_eV": 0.21, "gained_by_changes_of_spin_state_eV": 0.02, "drift_of_the_total_energy_%_of_the_kick": 0.5}, {"kick_eV": 4.602, "outcome": "I leaves", "after_fs": 161, "steps_calculated": 74, "highest_rise_Å": 2.81, "kinetic_energy_along_the_normal_eV": 0.89, "binding_that_remains_eV": 0.34, "spare_eV": 0.53, "gained_by_changes_of_spin_state_eV": 0.02, "drift_of_the_total_energy_%_of_the_kick": 0.5}], "the_slowest_flight_that_left": {"about": "In r²SCAN, after the kick of 4.331 eV. The rise, the kinetic energy and the pull are along the normal, for the centre of mass of the kicked atoms with any ligands that hung on them, less any that have broken away. Their moment is that within the PAW spheres, which hold only part of it.", "columns": ["fs", "rise_Å", "kinetic_energy_eV", "the_cell's_potential_energy_eV", "pull_back_eV_per_Å", "moment_μB"], "rows": [[20.59, 0.51, 3.72, 0.55, 1.81, 0.0], [42.59, 1.0, 2.79, 1.32, 1.94, 0.0], [71.19, 1.53, 1.79, 2.25, 1.76, 0.0], [104.19, 2.01, 1.05, 3.0, 1.31, 0.0], [148.19, 2.5, 0.68, 3.27, 0.44, 0.38]], "hardest_pull_eV_per_Å": 1.94, "at_a_rise_of_Å": 0.91, "as_I_comes_clear": {"angle_from_the_normal_deg": 20, "kinetic_energy_of_its_sideways_motion_eV": 0.08, "kinetic_energy_of_the_slab_eV": 0.46, "largest_move_of_an_atom_of_the_slab_Å": 0.29}}, "least_energy_of_a_particle_that_could_give_the_kick": {"about": "By the kinematics of one elastic head-on collision, from the r²SCAN threshold. They hold only for one direct hit from behind the atom, as by an electron that has crossed a thin foil, and aren't thresholds for a plasma's ions.", "an_ion_eV": {"He": 34.9, "Ne": 8.74, "Ar": 5.68, "Kr": 4.32, "Xe": 4.14}, "an_electron_keV": 200.0}, "tests_of_the_method": {"The frozen removal energy in r²SCAN on a Γ-centred 3×3 mesh": {"eV": 3.07, "difference_eV": 0.0, "difference_%": 0.0}}, "structure": {"about": "In Å, with atoms counted from 0.", "cell": [[10.872, 0.0, 0.0], [0.0, 10.872, 0.0], [0.0, 0.0, 25.2]], "symbols": ["Si", "Si", "Si", "Si", "Si", "Si", "Si", "Si", "Si", "Si", "Si", "Si", "Si", "Si", "Si", "Si", "H", "H", "H", "H", "H", "H", "H", "H", "H", "H", "H", "H", "H", "H", "H", "H", "Si", "Si", "Si", "Si", "Si", "Si", "Si", "Si", "Si", "Si", "Si", "Si", "Si", "Si", "Si", "Si", "Si", "Si", "Si", "Si", "Si", "Si", "Si", "Si", "Si", "Si", "Si", "Si", "Si", "Si", "Si", "Si", "Si", "Si", "Si", "Si", "Si", "Si", "Si", "Si", "H", "H", "H", "H", "H", "H", "I", "H"], "positions": [[5.436, 5.436, 2.928], [8.154, 8.154, 2.928], [5.436, 0.0, 2.928], [8.154, 2.718, 2.928], [0.0, 5.436, 2.928], [2.718, 8.154, 2.928], [0.0, 0.0, 2.928], [2.718, 2.718, 2.928], [9.513, 6.795, 4.287], [1.359, 9.513, 4.287], [9.513, 1.359, 4.287], [1.359, 4.077, 4.287], [4.077, 6.795, 4.287], [6.795, 9.513, 4.287], [4.077, 1.359, 4.287], [6.795, 4.077, 4.287], [4.63, 4.63, 2.006], [6.242, 6.242, 2.006], [7.348, 7.348, 2.006], [8.959, 8.959, 2.006], [4.632, 10.068, 2.0], [6.239, 0.804, 2.0], [7.35, 1.914, 2.0], [8.957, 3.522, 2.0], [0.804, 6.239, 2.0], [10.068, 4.632, 2.0], [3.522, 8.957, 2.0], [1.914, 7.35, 2.0], [0.806, 0.806, 2.006], [10.066, 10.066, 2.006], [1.912, 1.912, 2.006], [3.524, 3.524, 2.006], [8.177, 5.413, 5.642], [0.022, 8.131, 5.643], [8.131, 0.023, 5.644], [10.848, 2.741, 5.644], [2.694, 5.46, 5.644], [5.412, 8.177, 5.644], [2.741, 10.849, 5.642], [5.46, 2.694, 5.643], [1.357, 6.796, 7.083], [4.076, 9.514, 7.083], [1.358, 1.356, 6.916], [4.077, 4.076, 6.914], [6.797, 6.796, 6.916], [9.512, 9.512, 6.918], [6.795, 1.358, 7.086], [9.511, 4.077, 7.083], [-0.007, 5.441, 8.482], [2.712, 8.16, 8.482], [0.001, -0.001, 8.234], [2.722, 2.715, 8.227], [5.439, 5.432, 8.227], [8.155, 8.153, 8.234], [5.436, -0.002, 8.485], [8.156, 2.717, 8.486], [4.16, 6.731, 9.709], [6.871, 9.433, 9.726], [3.999, 1.432, 9.725], [6.72, 4.153, 9.725], [9.434, 6.873, 9.731], [1.28, 9.59, 9.731], [9.591, 1.282, 9.726], [1.422, 3.992, 9.709], [3.227, 4.926, 10.892], [5.942, 7.646, 10.949], [2.211, 0.508, 10.949], [4.931, 3.221, 10.941], [7.645, 5.942, 10.949], [10.364, 8.66, 10.953], [8.661, 10.364, 10.943], [0.507, 2.211, 10.949], [5.551, 8.024, 12.338], [2.591, 0.129, 12.342], [8.022, 5.561, 12.342], [10.739, 8.283, 12.346], [0.128, 2.601, 12.338], [5.278, 2.873, 12.349], [2.551, 5.602, 13.181], [8.279, 10.744, 12.335]], "held_atoms": [0, 1, 2, 3, 4, 5, 6, 7, 8, 9, 10, 11, 12, 13, 14, 15, 16, 17, 18, 19, 20, 21, 22, 23, 24, 25, 26, 27, 28, 29, 30, 31], "kicked_atoms": [78], "direction_of_the_kick": [0, 0, 1], "moves_of_over_0.2_Å_by_the_end_of_the_trial_at_4.331_eV": {"Si 51": [-0.01, 0.05, 0.21], "Si 52": [-0.05, 0.01, 0.22], "Si 56": [-0.01, 0.08, 0.24], "Si 63": [-0.08, 0.01, 0.24], "Si 65": [0.06, 0.09, 0.17], "Si 67": [0.09, -0.09, 0.26], "Si 71": [-0.09, -0.06, 0.17], "H 72": [0.12, 0.13, 0.17], "H 76": [-0.13, -0.12, 0.17], "H 77": [0.07, -0.06, 0.27], "I 78": [0.3, -0.3, 2.76]}}, "run_times": ["r²SCAN relaxation in VASP (80 atoms): 319 s on 32 vCPUs (Intel Xeon).", "single point in VASP (r²SCAN), 7 runs (79 to 80 atoms): 59 to 349 s each on 32 vCPUs (AMD EPYC, Intel Xeon).", "single points of a free atom or molecule in VASP, in several spin states (r²SCAN) (1 atoms): 58 s on 16 vCPUs (Intel Xeon).", "a leg of a r²SCAN trajectory in VASP, 4 runs (80 atoms): 1,418 to 4,745 s each on 32 vCPUs (AMD EPYC, Intel Xeon).", "single points in VASP (r²SCAN, r²SCAN+rVV10, PBEsol, RPBE), 2 runs (79 to 80 atoms): 93 to 165 s each on 32 vCPUs (AMD EPYC, Intel Xeon).", "single points of a free atom or molecule in VASP, in several spin states (r²SCAN, r²SCAN+rVV10, PBEsol, RPBE) (1 atoms): 73 s on 16 vCPUs (AMD EPYC).", "r²SCAN single point in VASP, with Bader's charges by critic2 (80 atoms): 99 s on 32 vCPUs (AMD EPYC).", "single points in VASP (r²SCAN, HSE06), 2 runs (79 to 80 atoms): 737 to 798 s each on 32 vCPUs (AMD EPYC).", "single points of a free atom or molecule in VASP, in several spin states (r²SCAN, HSE06) (1 atoms): 51 s on 16 vCPUs (AMD EPYC)."]}